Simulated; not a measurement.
{"property": "cleavage", "host": "AuAl2", "host_structure": "fluorite-type", "plane": "(1 1 1)", "series": ["The cleavage of fluorite-type AuAl2", "The cleavage of fluorite-type crystals on (1 1 1)"], "definition": "The work of separation is the energy to part the crystal at a cut, per unit area, and so is the sum of the two new faces' energies. The rigid one moves the two sides apart with no atom relaxed, and the traction is its slope with the opening. The cut is the one with the lowest relaxed work that was found in the plane's own cell, and the lowest work also counts any wider cell that was searched. Griffith's toughness is the stress intensity at which a sharp mode-I crack on this plane releases the lowest work, by anisotropic elasticity in plane strain. It is given as a range over the directions of the crack's front. It leaves out lattice trapping and plastic flow, so a ductile metal's real toughness is far higher. The z axis is the plane's normal, so a slab's upper face is (1 1 1).", "method": "r²SCAN in VASP 6.6.1 (a patched build), on 15 atoms that are 17.3 Å thick, in a cell of 4.25 × 4.25 Å at 60°, with about 12.5 Å of vacuum once they're apart. The learned potential PET-MAD ranked 5 cuts of the plane's own cell, and searched the lowest for other forms, in 40 relaxations from shakes and bursts of heat. It searched 1 doubled cell and the 2×2 one likewise, for reconstructions and stepped cuts, in 868 more. r²SCAN then relaxed the starts that are listed, and every value and structure here is DFT's. No atom was added or removed, and a reconstruction of a longer period would be missed. Proposed forms in which a layer peels off were left out, since in a metastable crystal they begin another phase. So were clean faces on which the search's heat or hard shakes had put an atom on another element's site, or sunk one metal below another, which takes diffusion. The slab's middle, with 3 of its atoms, was held as in the crystal. The rest was relaxed on 48 k-points, and the energy is on 121 k-points, with Methfessel–Paxton smearing of 0.2 eV and, where its faces differ, a dipole correction. A relaxation had that only if the slab has a gap and its two vacuum levels differ by over 1 eV. The closed cell has the same points in the plane, and its cut was opened by lengthening its third vector, with fewer points along that as it opens, which can move the curve's tail by up to 3% of the work. All values are from plane waves to 600 eV and the PAW datasets Au_sv_GW and Al. Stresses were corrected for the basis's Pulay stress. The clean cells were run without spin. PBEsol, RPBE and r²SCAN+rVV10 repeated the key energies, and the traction at r²SCAN's peak, as single points on its structures, strained to their own lattices, but for r²SCAN+rVV10, which is on r²SCAN's. The other functionals had the starting moments of r²SCAN's magnetic states, and tried no others. Bader's charges are from critic2. Neighbours are listed out to 3.17 Å, or to 1.22 times the nearest one's distance if that is more, and gaps are those on the k-mesh. There is no spin–orbit coupling, zero-point motion or temperature.", "known_errors": "The main method missed its check against published measurements, most of them taken from abstracts or at second hand: Griffith's toughness was off by 64% (1.3 MPa√m) at the median of 12 measured planes of metallic crystals, and too low in 9, as plastic flow adds to the real one, and the order was right in 60% of the pairs whose measurements differ by over 30%. The plane of lowest toughness was one that is seen to cleave most readily in 36 of 47 crystals. In a sample of planes, a finer k-mesh or a thicker slab moved the work by under 1%, but by 3% where a face reconstructs deeply. Single points in a second code, our DFT code, on the same structures gave most works within 2%, and all within about 4%. With dispersion a slab still attracts its images: twice the vacuum raised such functionals' works by up to 0.013 J/m², which is 3% of a layered crystal's. A harder search of the wider cells was then added wherever a wider form competes, except in metallic elements, but such a plane may have a still lower one. The traction is that of the cut of the lowest rigid work, and on the learned potential another cut's peak is over 10% lower in 4% of planes.", "rigid_work_of_separation_J_per_m2": {"r2SCAN": 2.52, "PBEsol": 2.5, "RPBE": 1.955, "r2SCAN+rVV10": 2.87}, "relaxed_work_of_separation_J_per_m2": {"r2SCAN": 2.46, "PBEsol": 2.45, "RPBE": 1.9, "r2SCAN+rVV10": 2.81}, "agreement_on_the_lowest_work": "The methods span 0.91 J/m², or 38% of their mean size.", "peak_traction_GPa": {"r2SCAN": 17.5, "PBEsol": 17.0, "RPBE": 14.4, "r2SCAN+rVV10": 18.2}, "agreement_on_the_traction": "The methods span 3.8 GPa, or 23% of their mean size.", "opening_at_the_peak_r2SCAN_ang": 0.49, "Griffith_toughness_r2SCAN_MPa_sqrt_m": [0.57, 0.57], "stiffness_along_the_normal_r2SCAN_GPa": 192, "cut": {"bonds_broken_in_the_cell": "2 Au–Al of 2.60 Å, 3 Al–Al of 3.00 Å", "outermost_atoms": "1 Al on both faces", "gap_between_its_atomic_planes_ang": 1.73, "bonds_broken_per_nm2": 32.0, "rigid_work_per_broken_bond_r2SCAN_eV": 0.49}, "perfect_crystal_r2SCAN": {"space_group": "Fm-3m (225)", "conventional_cell_to_which_the_indices_refer": {"a_ang": 6.006}, "atoms": [{"element": "Al", "neighbours_ang": "4 Au at 2.600, 6 Al at 3.003", "bader_charge_e": 1.83}, {"element": "Au", "neighbours_ang": "8 Al at 2.600", "bader_charge_e": -3.66}]}, "rigid_opening_r2SCAN": {"columns": ["opening_ang", "energy_J_per_m2", "traction_GPa"], "rows": ["0 | 0.0 | 0.22", "0.15 | 0.087 | 10.4", "0.3 | 0.286 | 15.5", "0.45 | 0.535 | 17.4", "0.49 | 0.605 | 17.5", "0.6 | 0.781 | 17.1", "0.8 | 1.112 | 15.7", "1.05 | 1.475 | 13.1", "1.4 | 1.86 | 9.01", "1.9 | 2.189 | 4.64", "2.6 | 2.398 | 1.84", "3.6 | 2.496 | 0.47", "apart | 2.525 | –"]}, "starts_on_the_coarser_mesh_r2SCAN": [{"start": "the rigid cut", "work_J_per_m2": 2.46, "ended": "as the one given"}, {"start": "a shake of the best", "work_J_per_m2": 2.46}], "relaxed_slab_r2SCAN": {"work_function_eV": 4.53, "outermost_atoms_of_either_face": [{"element": "Al", "depth_ang": 0.0, "moved_outwards_ang": -0.16, "moved_sideways_ang": 0.0, "neighbours_ang": "3 Au at 2.548, 3 Al at 2.903", "bader_charge_e": 1.53}, {"element": "Au", "depth_ang": 0.69, "moved_outwards_ang": 0.01, "moved_sideways_ang": 0.0, "neighbours_ang": "3 Al at 2.548, 3 Al at 2.599, 1 Al at 2.610", "bader_charge_e": -3.35}, {"element": "Al", "depth_ang": 1.55, "moved_outwards_ang": 0.02, "moved_sideways_ang": 0.0, "neighbours_ang": "3 Au at 2.599, 1 Au at 2.626, 3 Al at 2.903, 3 Al at 3.011", "bader_charge_e": 1.81}], "structure": {"cell_ang": [[4.247, 0.0, 0.0], [2.123, 3.678, 0.0], [0.0, 0.0, 28.1]], "atoms_ang": ["Al 0.000 0.000 6.413", "Au 2.123 1.226 7.106", "Al -2.123 -1.226 7.967", "Al 2.123 1.226 9.716", "Au 4.247 2.452 10.593", "Al 0.000 0.000 11.415", "Al 4.247 2.452 13.185", "Au 6.370 3.678 14.051", "Al 2.123 1.226 14.918", "Al 6.370 3.678 16.688", "Au 8.493 4.904 17.510", "Al 4.247 2.452 18.387", "Al 8.493 4.904 20.136", "Au 10.616 6.129 20.997", "Al 6.370 3.678 21.690"]}}, "run_times": ["r²SCAN relaxation of the crystal, in VASP (3 atoms): 247 s on 16 vCPUs (AMD EPYC).", "a search of cuts and their faces on the learned potential PET-MAD (15 atoms): 123 s on 16 vCPUs (AMD EPYC).", "r²SCAN relaxation of a slab, in VASP (15 atoms): 374 s on 16 vCPUs (Intel Xeon).", "r²SCAN relaxation of a slab, from a shake, in VASP (15 atoms): 530 s on 16 vCPUs (AMD EPYC).", "r²SCAN single point of the closed cell, in VASP (15 atoms): 263 s on 16 vCPUs (Intel Xeon).", "r²SCAN single point of a slab, in VASP, 2 runs (15 atoms): 256 to 282 s each on 16 vCPUs (AMD EPYC, Intel Xeon).", "r²SCAN single point of a partly opened cut, in VASP, 11 runs (15 atoms): 168 to 692 s each on 16 vCPUs (AMD EPYC, Intel Xeon).", "PBEsol relaxation of the crystal, in VASP (3 atoms): 29 s on 16 vCPUs (AMD EPYC).", "PBEsol single point of the closed cell, in VASP (15 atoms): 94 s on 16 vCPUs (Intel Xeon).", "PBEsol single point of a slab, in VASP, 2 runs (15 atoms): 180 to 252 s each on 16 vCPUs (Intel Xeon).", "PBEsol single point of a partly opened cut, in VASP (15 atoms): 185 s on 16 vCPUs (AMD EPYC).", "RPBE relaxation of the crystal, in VASP (3 atoms): 33 s on 16 vCPUs (AMD EPYC).", "RPBE single point of the closed cell, in VASP (15 atoms): 115 s on 16 vCPUs (Intel Xeon).", "RPBE single point of a slab, in VASP, 2 runs (15 atoms): 135 to 204 s each on 16 vCPUs (AMD EPYC, Intel Xeon).", "RPBE single point of a partly opened cut, in VASP (15 atoms): 109 s on 16 vCPUs (AMD EPYC).", "r²SCAN+rVV10 single point of the closed cell, in VASP (15 atoms): 291 s on 16 vCPUs (Intel Xeon).", "r²SCAN+rVV10 single point of a slab, in VASP, 2 runs (15 atoms): 247 to 265 s each on 16 vCPUs (AMD EPYC).", "r²SCAN+rVV10 single point of a partly opened cut, in VASP (15 atoms): 364 s on 16 vCPUs (AMD EPYC).", "a search of faces in a wider cell on the learned potential PET-MAD, 4 runs (30 to 60 atoms): 276 to 1,621 s each on 16 vCPUs (AMD EPYC, Intel Xeon).", "r²SCAN phonons and stiffness of the unstrained crystal, in VASP (24 atoms): 1,715 s on 32 vCPUs (AMD EPYC)."]}